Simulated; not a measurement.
{"formula": "MgNbRu2", "space_group": "Fm-3m", "property": "orbital make-up of the electronic states", "method": {"name": "r²SCAN, with Löwdin's projections of the states", "program": "our DFT code", "known_error": "In our tests on 61 crystals, our DFT code and VASP agreed within 0.05 eV on a centre and 1 point on a share nine times in ten, but another choice of orbitals often changes a share by 10 to 60% of itself, and typically moves a centre by 0.1 eV, or by 0.3 for an early metal's d and 0.7 for a metal's p."}, "notes": ["Our DFT code projects the states on free atoms' orbitals, made orthogonal by Löwdin's method, and our own script averages over energy, so counts and shares are approximate.", "A shell's centre is the mean energy of the middle 80% of its filled states, over all its element's atoms, and its marks are the means around their 10% and 90% points. Its count includes its share of the bonds, so a formally empty shell has one too.", "Energies are from the Fermi level, and states are counted down to −12 eV, or −17 for Nb 4d. A shell may have gaps between its marks, so its centre is a mean and needn't be a level. Weight in a distant band can pull a mark far out, and the centre too.", "Densities of states are of both spins, and are converged to about 5%, except beside narrow peaks and in dips. Those at the Fermi level are averaged over about 0.1 eV, so beside a steep edge they take in its tail.", "The rest of the states lies in shells that aren't named, such as most elements' outer s, or in no orbital, as between the atoms. Most metals' empty p shells aren't projected on, so their neighbours' counts and shares take in part of that weight."], "values": {"filled_shells": {"Nb 4d": {"electrons_per_atom": 4.1, "centre_eV": -2.67, "lower_mark_eV": -4.3, "upper_mark_eV": -0.8}, "Ru 4d": {"electrons_per_atom": 7.5, "centre_eV": -2.11, "lower_mark_eV": -3.9, "upper_mark_eV": -0.6}}, "states_at_the_fermi_level_per_eV_per_atom": 0.68, "mean_states_per_eV_per_atom_in_ranges_from_the_fermi_level": {"−1.5 to 0 eV": 1.24, "−0.3 to 0 eV": 0.94, "0 to 0.3 eV": 0.51, "0 to 1.5 eV": 0.24}, "shares_at_the_fermi_level_percent": {"Ru 4d": 56, "Nb 4d": 22, "the rest": 22}, "states_at_the_fermi_level_per_eV_per_atom_of_its_element": {"Nb 4d": 0.6, "Ru 4d": 0.77}}, "structure": {"cell": {"a": 6.228}, "sites": [["Mg", "4a", 0, 0, 0], ["Nb", "4b", 0.5, 0.5, 0.5], ["Ru", "8c", 0.25, 0.25, 0.25]], "relaxed_in": "r²SCAN", "starting_structure": "a calculated one from the Open Quantum Materials Database"}, "ground_state": {"method": "r²SCAN", "program": "our DFT code", "energy_above_hull_meV_per_atom": 9, "magnetic_order": "none"}, "notes_on_the_results": {"notes": ["Within 1.5 eV of the Fermi level the density of states, per eV and atom and averaged over about 0.1 eV, is highest (1.88) at −1.15 eV. It stays above half of that from −1.73 to −0.73 eV, which reaches beyond those 1.5 eV. Within 1.5 eV of the Fermi level it is lowest (0.022) at +0.95 eV.", "The remaining notes are on the crystal's structure and ground state.", "The crystal lies 9 meV per atom above another structure of this formula, one from OQMD in space group P4/mmm."]}, "run_times": {"this_property": ["Our DFT code, r²SCAN single point with density of states (4 atoms, 10×10×10 k-mesh, 18×18×18 k-mesh for the density of states): 11 s on 4 vCPUs (AMD EPYC)."]}}